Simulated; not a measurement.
{"formula": "Gd3Sn7", "space_group": "Cmmm", "property": "a calculation that gave no result", "of": {"calculation": "the Boltzmann equation for a magnet"}, "method": {"name": "An attempt at harmonic phonons and their coupling to each spin's electrons by linear response in PBEsol, without spin–orbit coupling, and then at the Boltzmann equation", "program": "dft"}, "notes": ["The remaining notes are on the crystal's structure and ground state.", "r²SCAN can choose the wrong magnetic order in a metal."], "structure": {"cell": {"a": 4.4, "b": 26.92, "c": 4.454}, "sites": [["Gd", "2a", 0, 0, 0], ["Gd", "4j", 0, 0.3128, 0.5], ["Sn", "2c", 0.5, 0, 0.5], ["Sn", "4i", 0, 0.2133, 0], ["Sn", "4i", 0, 0.4039, 0], ["Sn", "4j", 0, 0.0948, 0.5]], "relaxed_in": "r²SCAN", "starting_structure": "a measured one from the Crystallography Open Database"}, "ground_state": {"method": "r²SCAN", "program": "dft", "energy_above_hull_meV_per_atom": 7, "magnetic_order": "antiferromagnetic"}, "notes_on_the_results": {"notes": ["It was stopped before it finished."]}, "run_times": {"this_calculation": ["PBEsol single point (20 atoms, 24 k-points, spin-polarised): 33 s on 4 vCPUs (Intel Xeon).", "PBEsol single point (20 atoms, 180 k-points, spin-polarised): 58 s on 16 vCPUs (Intel Xeon).", "PBEsol relaxation (20 atoms, 84 k-points, spin-polarised, 5 steps): 23 s on 16 vCPUs (AMD EPYC).", "PBEsol DFPT electron–phonon coupling with its ground state and Boltzmann resistivity, unfinished (20 atoms, 108 k-points, 4-point q-mesh, spin-polarised): 20 h on 60 vCPUs (Intel Xeon).", "Together these used 1200 vCPU-hours."]}}